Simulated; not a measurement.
{"material": "amorphous W₆₀B₂₀N₂₀", "nominal_atomic_percent": {"B": 20, "N": 20, "W": 60}, "how_its_cells_were_made": "The learned potential PET-MAD-S 1.6 cooled 6 melts of about 100 atoms (starting temperature 4500 K) at 120 K/ps, with its pressure corrected to DFT's, to 45% of their starting temperature, and then to 300 K in a few ps. VASP, in r²SCAN at one k-point, without spin, then relaxed each glass's atoms and volume at 0 K. Springs keep nitrogen atoms from pairing while a cell is hot, so a real melt might lose that nitrogen as gas. So fast a quench leaves more disorder than a real glass has, and the composition may really crystallise or unmix.", "cells": 6, "density": {"method": "The volume that VASP's r²SCAN gave after the learned potential's quench.", "known_error": "Against 31 measured amorphous metals it was 3% high on average, and its root-mean-square error in a change was 9%.", "g_per_cm3": 15.4}, "resistivity": {"method": "Calculated by the Kubo–Greenwood formula, in r²SCAN without spin, by our plane-wave PAW DFT code, at 500 eV on a shifted 3×3×3 mesh. The formula's delta function is broadened to a half-width of 0.1 eV at 1/e of its height. The cells' conductivities are averaged over the axes and then over the cells. The structure is VASP's relaxed one, with no thermal motion, so the temperature enters only by the Fermi function. Spin–orbit coupling, localisation beyond the cell, and a real sample's impurities, voids and surfaces are left out.", "known_error": "It narrowly missed our bar on 93 measured amorphous metals with under 40% of Mn, Fe and Co. It was about 10% low on average, and the root-mean-square error of the logarithm was 26% (32% among films), against 53% for one constant. By a split made afterwards, the 71 that are based on transition metals give 21% against 28%, with 83% of clearly different pairs in the right order, where our bar is 85%. All ten that measure over 300 µΩ cm came out at 0.4 to 0.7 of that. Only one of the 93 held nitrogen, and none was a boride or phosphide of an early transition metal.", "numerical_tests": "In tests on other cells, a 4×4×4 mesh moved seven resistivities by −2 to +7%. In PBEsol, 200 atoms moved three glasses' by about 1%, and raised a better conductor's by 19%. Our own sum on VASP's matrix elements agreed within 3% in three cells, in r²SCAN and PBEsol.", "cautions": ["Some of these results are doubtful; see the notes after them."], "at_300_k_microohm_cm": 200.0, "its_standard_error_over_the_cells": 7.0, "by_cell_microohm_cm": {"1": 188.0, "2": 233.0, "3": 200.0, "4": 201.0, "5": 200.0, "6": 187.0}, "at_other_broadenings_microohm_cm": {"0.05 eV": 211.0, "0.2 eV": 192.0, "0.4 eV": 182.0}, "notes_on_the_results": {"cautions": ["In cells 2, 3, 5 and 6, the program found no broadening at which the conductivity is level at 300 K.", "The ten checked alloys that were calculated at over 200 µΩ cm came out at 0.5 to 1.4 of their measured values, and mostly too low."]}}, "thermal_conductivity": {"method": "The electrons' part is from the same Kubo–Greenwood sums, in r²SCAN without spin, by our plane-wave PAW DFT code. The vibrations' part is by the harmonic theory of Allen and Feldman, in r²SCAN without spin, by our plane-wave PAW DFT code. That relaxed the atoms of cells 1 and 2 again, and found the force constants by perturbation theory, at 500 eV and Γ with the levels smeared by 0.2 eV. They were interpolated to 4×4×4 wavevectors, and the theory's delta function was given a standard deviation of 0.61 to 0.62 meV. The structure is frozen at every temperature. Anharmonicity and the long free paths of sound waves are left out.", "known_error": "It failed our check on 17 totals from laboratories, with a root-mean-square error of the logarithm of 44%, against 42% for a guess from one resistivity for all. Without one paper's three Fe–Sn films, whose values are indirect, those are 27 and 39%. By a split made afterwards, the seven non-magnetic ones, all bulk glasses of Zr or Pd, give 9 and 15%, but are too few to judge by. The electrons' part has the resistivity's error. In five non-magnetic glasses the vibrations' part was 0.4 to 0.8 of what the measured total leaves after the Wiedemann–Franz law. Only room temperature was compared.", "total_at_300_k_w_per_m_k": 4.17, "electrons_part_at_300_k_w_per_m_k": 3.64, "their_lorenz_number_v2_per_k2": 2.43e-08, "vibrations_part_at_300_k_w_per_m_k": 0.52, "total_by_temperature_w_per_m_k": {"100 K": 1.63, "150 K": 2.29, "200 K": 2.93, "250 K": 3.55, "300 K": 4.17, "400 K": 5.4, "500 K": 6.66, "600 K": 7.94}}, "thermopower": {"method": "The same Kubo–Greenwood sums, in r²SCAN without spin, by our plane-wave PAW DFT code.", "known_error": "It isn't converged in the mesh or the broadening, and halving or doubling that flipped its sign in about a third of 270 alloys. In three papers' nine glasses, eight of them based on Ca or Ga, its sign was right, and its root-mean-square error was 4 µV/K, against 6 for guessing zero. It didn't follow their changes with composition.", "at_300_k_microvolt_per_k": -5.7, "its_standard_error_over_the_cells": 0.8, "at_other_broadenings_microvolt_per_k": {"0.05 eV": -3.9, "0.2 eV": -3.3}}, "density_of_states": {"method": "Our sums over the same levels, in r²SCAN without spin, by our plane-wave PAW DFT code, each broadened by exp(−x²/s²) with s = 0.15 eV, and counting both spins.", "known_error": "It wasn't checked against measurements. A measured Sommerfeld coefficient is larger than the bare one, by the electrons' coupling to vibrations and spins.", "at_the_fermi_level_per_ev_and_atom": 0.41, "bare_sommerfeld_coefficient_mj_per_k2_and_mole_of_atoms": 0.96, "by_depth_below_the_fermi_level_per_ev_and_atom": {"0.5 eV": 0.45, "1 eV": 0.49, "1.5 eV": 0.56, "2 eV": 0.61, "2.5 eV": 0.66, "3 eV": 0.69, "3.5 eV": 0.68, "4 eV": 0.64, "4.5 eV": 0.58, "5 eV": 0.52, "5.5 eV": 0.46, "6 eV": 0.45, "6.5 eV": 0.46, "7 eV": 0.47, "7.5 eV": 0.45, "8 eV": 0.38}}, "thermodynamics": {"method": "Our harmonic sums over the modes of cells 1 and 2, in r²SCAN without spin, by our plane-wave PAW DFT code, at constant volume and with no part for electrons or spins.", "known_error": "They weren't checked against measurements. They leave out anharmonicity, expansion, the glass transition and the configurational entropy.", "heat_capacity_j_per_g_k": {"100 K": 0.0969, "150 K": 0.126, "200 K": 0.147, "250 K": 0.162, "300 K": 0.174, "400 K": 0.189, "500 K": 0.197, "600 K": 0.203}, "vibrational_entropy_at_300_k_j_per_k_and_mole_of_atoms": 25.4, "zero_point_energy_mev_per_atom": 57.4}, "run_times": ["r²SCAN ground state and Kubo–Greenwood sums in our DFT code, 6 runs (100 atoms): 140 to 170 s each on 16 vCPUs (AMD EPYC).", "r²SCAN relaxation, perturbation theory and Allen–Feldman sums in our DFT code, 2 runs (100 atoms): 492 to 501 s each on 16 vCPUs (AMD EPYC)."]}